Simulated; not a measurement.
{"subject": "Diffusion of one In adatom at a B step (with a triangular microfacet) of Re(0001)", "series": ["Adatoms at a B step (with a triangular microfacet) of Re(0001), in which the adatom changes", "In adatoms at a B step (with a triangular microfacet) of metals' close-packed faces, in which the substrate's metal changes"], "substrate": "The cell has Re₁₀₈ and one adatom, in 8.25 × 19.58 Å at 90°, and is 25.1 Å high. It was cut from the hcp crystal (a = 2.752 Å in r²SCAN+rVV10, and r²SCAN+rVV10's c/a of 1.618), with close-packed rows along x, and its lowest 54 atoms are held. The slab is the vicinal (1 0 -1 8) face, whose straight steps have no kinks and lie only four or five rows apart. The clean slab was relaxed in each semilocal method, also from one random shake, which found nothing lower by over 0.02 eV. No other reconstruction was tried, whatever the real face does.", "method": {"r²SCAN+rVV10": "Plane-wave PAW in the DFT code, with a cutoff of 450 eV (the middle of a smooth one), 4 × 2 k-points shifted off Γ, Gaussian smearing of 0.15 eV extrapolated to zero, and a dipole correction. Sites and saddles were run without spin, unless a test of each found a lower magnetic state. Each site and saddle is converged to 0.03 eV/Å on DFT's own forces, and each saddle's DFT curvature along its path is negative or nearly zero, unless a doubt says otherwise. Forces had an SCF tolerance of 1e-6 eV an atom, which is looser than the default. Each energy had the default, and the program's search for lower electronic states.", "PBEsol": "Converged in the same way at its own lattice constant (-0.0%), with a cutoff of 420 eV. Its points began at r²SCAN+rVV10's, and it had no search of its own for other sites or paths.", "RPBE": "Converged in the same way at its own lattice constant (+1.2%), with a cutoff of 420 eV. Its points began at r²SCAN+rVV10's, and it had no search of its own for other sites or paths.", "search": "The learned potential PET-MAD-S v1.6.0, corrected to this case's 34 r²SCAN+rVV10 points, proposed the structures. From 17 unlike places it found 4 sites and traced 4 paths between sites, and 2 exchanges with one surface atom, of which DFT followed the lowest if it came within about 0.6 eV of the hops. Every energy here is DFT's, but which sites a saddle joins, and the stability of each point in other directions, rest on that corrected potential. An exchange that DFT didn't follow can still end far below the adatom's lowest site.", "left_out": "The energies have no zero-point or thermal part, and no spin–orbit coupling. The cell is neutral, and the surface has no defects but those named."}, "known_errors": ["Against 5 measured barriers along steps, r²SCAN+rVV10's median error is 35% (0.27 eV), and against 10 measured Ehrlich–Schwoebel barriers it is 0.15 eV (120% of their mean size), with 0.68 eV the worst. PBEsol's are 39% and 136%, and RPBE's 30% and 98%. Always guessing the median measured value would err by 18% and 0.05 eV (44%), so both miss our marks. It was noticed afterwards that one measured descent probably counts from a trap at the step's brink. Counted so, r²SCAN+rVV10's median error falls to 0.10 eV (85%), which still misses. Real steps have kinks, at which descent can be easier. On flat faces, mostly of metals, r²SCAN+rVV10's barriers have a median error of 26% against 87 measurements, which misses our mark of 20%.", "Against 26 measured adsorption energies of metal atoms, nearly all on metals, r²SCAN+rVV10's median error is 26% (0.53 eV; always guessing the measured median gives 15%), and it binds too strongly in 21. That misses our mark of 10%.", "A harder search from other starts, begun on another potential, was made for 7 random cases of this sort (1 slower one had not ended, and may do worse). It changed none of 27 barriers by over 0.03 eV, and 1 more had a value in only one of the searches. Rearranged structures are only met by chance, and it met one over 0.1 eV below the usual search's lowest in none of those cases.", "In 4 random cases at steps, one more layer with a finer k-mesh and more vacuum changed barriers by a mean of 0.02 eV (4% of their mean size) and at most 0.05 eV, and adsorption energies by a mean of 0.01 eV (1% or less of their mean size) and at most 0.01 eV. It changed one case's Ehrlich–Schwoebel barriers by more, from +0.09 to -0.06 eV by a hop, and from -0.07 to -0.16 by exchange. Wider terraces weren't tried. "], "meanings": "An adsorption energy is from the clean slab and the free atom, and is negative where the atom binds. The terrace's hop runs along the step, between the first and second rows behind the edge's own. A barrier for descending counts from the lowest site at the brink, or from the terrace's if the brink has none. An Ehrlich–Schwoebel barrier is the descent's saddle less that of the terrace's hop. In an exchange the adatom takes the place of an atom of the edge, and pushes it out to the step's foot. Exchange on the terrace and along the foot isn't covered, though on some (100) faces it is the terrace's easier move.", "energies_eV": {"barrier for hopping on the terrace": {"r²SCAN+rVV10": 0.127, "PBEsol": 0.114, "RPBE": 0.089}, "barrier for hopping along the step's foot": {"r²SCAN+rVV10": 0.227, "PBEsol": 0.225, "RPBE": 0.134}, "barrier for descending by a hop": {"r²SCAN+rVV10": 0.174, "PBEsol": 0.186, "RPBE": 0.084}, "Ehrlich–Schwoebel barrier, by a hop": {"RPBE": 0.112}, "energy at the step's foot, from the terrace": {"PBEsol": -0.51, "RPBE": -0.295}, "adsorption energy at the step's foot": {"r²SCAN+rVV10": -3.705, "PBEsol": -3.73, "RPBE": -2.767}}, "agreement_between_methods": ["The barrier for hopping along the step's foot spans 0.093 eV among these 3 methods, or 48% of their mean size.", "The adsorption energy at the step's foot spans 0.963 eV among these 3 methods, or 28% of their mean size.", "They agree on the sign of each energy that more than one of them gives."], "rates_per_second": {"about": "At 25, 100, 250 and 400 °C, for crossing one copy of that saddle from the site that its barrier counts from, by transition-state theory with no tunnelling or recrossing. Every method takes r²SCAN+rVV10's prefactors, which treat the adatom alone, on a held slab, as a quantum harmonic oscillator. The prefactors haven't been checked against measurements, and an error of 0.1 eV in a barrier changes a rate 49-fold at 25 °C and 5.6-fold at 400 °C.", "hopping on the terrace": {"prefactor": "1.4e12, 1.4e12, 1.4e12, 1.4e12 (from vibrations of 1.0, 1.7 and 3.3 THz at the site, and 1.4 and 3.0 THz across the saddle)", "note": "The barrier is under 3 kT from 100 °C in RPBE, and from 250 °C in r²SCAN+rVV10 and PBEsol. The motion is then no longer by separate hops, and the rate is only a scale.", "r²SCAN+rVV10": "9.8e9, 2.7e10, 8.2e10, 1.5e11", "PBEsol": "1.6e10, 4.0e10, 1.1e11, 1.9e11", "RPBE": "4.3e10, 8.7e10, 1.9e11, 3.0e11", "fastest_over_slowest": "4.4, 3.3, 2.3, 1.9"}, "hopping along the step's foot": {"prefactor": "1.6e12, 1.6e12, 1.6e12, 1.6e12 (from vibrations of 1.6, 3.1 and 3.4 THz at the site, and 3.1 and 3.4 THz across the saddle)", "note": "The barrier is under 3 kT from 250 °C in RPBE. The motion is then no longer by separate hops, and the rate is only a scale.", "r²SCAN+rVV10": "2.3e8, 1.4e9, 1.0e10, 3.1e10", "PBEsol": "2.5e8, 1.4e9, 1.1e10, 3.3e10", "RPBE": "8.6e9, 2.4e10, 8.1e10, 1.6e11", "fastest_over_slowest": "37, 18, 7.9, 5"}, "descending by a hop": {"prefactor": "1.3e12, 1.3e12, 1.3e12, 1.3e12 (from vibrations of 1.3, 1.4 and 3.5 THz at the site, and 1.5 and 3.3 THz across the saddle)", "note": "The barrier is under 3 kT from 100 °C in RPBE, and from 400 °C in r²SCAN+rVV10. The motion is then no longer by separate hops, and the rate is only a scale.", "r²SCAN+rVV10": "1.5e9, 5.9e9, 2.8e10, 6.6e10", "PBEsol": "9.5e8, 4.1e9, 2.1e10, 5.3e10", "RPBE": "5.0e10, 9.7e10, 2.0e11, 3.1e11", "fastest_over_slowest": "53, 24, 9.6, 5.8"}}, "sites_and_saddles_in_r²SCAN+rVV10": {"terrace site": {"nearest_neighbours_A": "2 Re at 2.82, 1 Re at 2.98", "distance_beyond_the_edge's_row_A": -2.88, "height_over_the_edge's_row_A": 2.45, "most_displaced_atom_of_the_slab": "Re, by 0.07 Å", "adatom's_Bader_charge_e": 0.31, "adatom's_Hirshfeld_moment_muB": 0.0, "change_in_the_work_function_eV": -0.19, "atoms_around_the_adatom_A": "In 0.00 0.00 0.00; Re -1.42 1.13 -2.15; Re 1.42 1.13 -2.15; Re 0.00 -1.21 -2.72; Re 0.00 3.36 -1.75; Re -2.74 -1.17 -2.75; Re 2.74 -1.17 -2.75"}, "saddle on the terrace": {"energy_over_the_terrace_site_eV": 0.127, "nearest_neighbours_A": "1 Re at 2.83, 1 Re at 2.85, 1 Re at 3.15", "distance_beyond_the_edge's_row_A": -3.65, "height_over_the_edge's_row_A": 2.5, "most_displaced_atom_of_the_slab": "Re, by 0.06 Å", "adatom's_Bader_charge_e": 0.33, "adatom's_Hirshfeld_moment_muB": 0.0, "change_in_the_work_function_eV": -0.17, "adatom's_rough_share_of_the_motion_along_the_path": 0.99, "atoms_around_the_adatom_A": "In 0.00 0.00 0.00; Re -0.37 1.92 -2.05; Re 1.06 -0.44 -2.60; Re -1.73 -0.42 -2.60; Re 2.39 1.87 -2.04; Re -3.10 1.87 -2.05; Re -0.34 -2.73 -3.13"}, "site at the brink": {"energy_over_the_terrace_site_eV": 0.142, "nearest_neighbours_A": "1 Re at 2.84, 1 Re at 2.85, 1 Re at 2.86", "distance_beyond_the_edge's_row_A": -0.67, "height_over_the_edge's_row_A": 2.37, "most_displaced_atom_of_the_slab": "Re, by 0.07 Å", "adatom's_Bader_charge_e": 0.29, "adatom's_Hirshfeld_moment_muB": 0.0, "change_in_the_work_function_eV": -0.2, "atoms_around_the_adatom_A": "In 0.00 0.00 0.00; Re 0.00 -1.13 -2.61; Re 1.43 1.23 -2.14; Re -1.44 1.23 -2.14; Re 2.73 -1.04 -2.62; Re -2.74 -1.04 -2.62"}, "saddle of the descent by a hop": {"energy_over_the_terrace_site_eV": 0.316, "nearest_neighbours_A": "2 Re at 2.82", "distance_beyond_the_edge's_row_A": 0.98, "height_over_the_edge's_row_A": 2.27, "most_displaced_atom_of_the_slab": "Re, by 0.02 Å", "adatom's_Bader_charge_e": 0.3, "adatom's_Hirshfeld_moment_muB": 0.0, "change_in_the_work_function_eV": -0.2, "adatom's_rough_share_of_the_motion_along_the_path": 1.0, "atoms_around_the_adatom_A": "In 0.00 0.00 0.00; Re 1.38 -0.45 -2.42; Re -1.39 -0.45 -2.42; Re 0.00 -2.68 -2.89; Re 0.00 0.96 -4.12; Re 4.13 -0.42 -2.43; Re 2.75 -2.69 -2.91; Re -2.75 -2.69 -2.91"}, "site at the step's foot": {"nearest_neighbours_A": "2 Re at 2.90, 3 Re at 2.92", "distance_beyond_the_edge's_row_A": 2.55, "height_over_the_edge's_row_A": 0.3, "most_displaced_atom_of_the_slab": "Re, by 0.16 Å", "adatom's_Bader_charge_e": 0.24, "adatom's_Hirshfeld_moment_muB": 0.0, "change_in_the_work_function_eV": -0.02, "atoms_around_the_adatom_A": "In 0.00 0.00 0.00; Re 1.42 -2.38 -0.85; Re -1.42 -2.38 -0.85; Re 0.00 -1.03 -2.73; Re 1.39 1.33 -2.20; Re -1.39 1.33 -2.20; Re 2.75 -1.03 -2.57; Re -2.75 -1.03 -2.57; Re 0.00 3.63 -1.71"}, "saddle along the step's foot": {"energy_over_the_terrace_site_eV": -0.258, "nearest_neighbours_A": "1 Re at 2.74, 1 Re at 2.75, 2 Re at 3.28", "distance_beyond_the_edge's_row_A": 2.65, "height_over_the_edge's_row_A": 0.47, "most_displaced_atom_of_the_slab": "Re, by 0.10 Å", "adatom's_Bader_charge_e": 0.33, "adatom's_Hirshfeld_moment_muB": 0.0, "change_in_the_work_function_eV": -0.06, "adatom's_rough_share_of_the_motion_along_the_path": 0.97, "atoms_around_the_adatom_A": "In 0.00 0.00 0.00; Re 0.00 -2.55 -1.00; Re 0.00 1.32 -2.41; Re 1.37 -1.08 -2.77; Re -1.37 -1.08 -2.77; Re -2.73 -2.48 -1.06; Re 2.73 -2.48 -1.06; Re 2.75 1.26 -2.44; Re -2.75 1.26 -2.44"}}, "clean_surface": {"work_function_eV": {"r²SCAN+rVV10": 4.77, "PBEsol": 4.76, "RPBE": 4.51}}, "free_atom": {"moment_muB": {"r²SCAN+rVV10": 1.0, "PBEsol": 1.0, "RPBE": 1.0}}, "run_times": ["r²SCAN+rVV10 relaxation of a bulk metal in the DFT code (2 atoms): 15 s on 8 vCPUs (AMD EPYC).", "r²SCAN+rVV10 relaxation of a clean slab (108 atoms): 2,513 s on 16 vCPUs (AMD EPYC 9755).", "search for sites and paths on the learned potential PET-MAD-S v1.6.0 (109 atoms): 234 s on 8 vCPUs (AMD EPYC).", "r²SCAN+rVV10 single points that steer the search in the DFT code, 5 runs (109 atoms): 10 to 26 s each on one H100.", "search for sites and paths on the learned potential PET-MAD-S v1.6.0, corrected to the DFT points so far, 3 runs (109 atoms): 330 to 849 s each on 8 vCPUs (AMD EPYC, Intel Xeon).", "r²SCAN+rVV10 points that settle a minimum, and its search for lower states, in the DFT code, 3 runs (109 atoms): 67 to 82 s each on one H100.", "r²SCAN+rVV10 points that settle a saddle, and its search for lower states, in the DFT code, 3 runs (109 atoms): 65 to 87 s each on one H100.", "r²SCAN+rVV10 single point of a clean slab, with the search for lower states, in the DFT code (108 atoms): 2,092 s on 16 vCPUs (AMD EPYC 9755).", "r²SCAN+rVV10 states of a free atom in the DFT code (1 atoms): 169 s on 8 vCPUs (AMD EPYC).", "r²SCAN+rVV10 single points for the adatom's vibrations in the DFT code, 6 runs (109 atoms): 30 to 38 s each on one H100.", "PBEsol relaxation of a bulk metal in the DFT code (2 atoms): 9 s on 8 vCPUs (AMD EPYC).", "PBEsol relaxation of a clean slab, 2 runs (108 atoms): 116 to 790 s each on 16 vCPUs (AMD EPYC, AMD EPYC 9755).", "PBEsol single point of a clean slab, with the search for lower states, in the DFT code (108 atoms): 512 s on 16 vCPUs (AMD EPYC).", "PBEsol states of a free atom in the DFT code (1 atoms): 49 s on 8 vCPUs (AMD EPYC).", "PBEsol points that settle a minimum, and its search for lower states, in the DFT code, 3 runs (109 atoms): 33 to 35 s each on one H100.", "PBEsol points that settle a saddle, and its search for lower states, in the DFT code, 3 runs (109 atoms): 35 to 49 s each on one H100.", "RPBE relaxation of a bulk metal in the DFT code (2 atoms): 8 s on 8 vCPUs (AMD EPYC).", "RPBE relaxation of a clean slab, 2 runs (108 atoms): 121 to 845 s each on 16 vCPUs (AMD EPYC, AMD EPYC 9755).", "RPBE single point of a clean slab, with the search for lower states, in the DFT code (108 atoms): 647 s on 16 vCPUs (AMD EPYC).", "RPBE states of a free atom in the DFT code (1 atoms): 86 s on 8 vCPUs (AMD EPYC).", "RPBE points that settle a minimum, and its search for lower states, in the DFT code, 3 runs (109 atoms): 38 to 49 s each on one H100.", "RPBE points that settle a saddle, and its search for lower states, in the DFT code, 3 runs (109 atoms): 44 to 70 s each on one H100."]}